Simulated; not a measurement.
{"defect": "a vacancy of O", "passivant": "Cl", "place": "1.5 Å into the amorphous Al₂O₃ from interface 1, monolayer MoS₂ under amorphous Al₂O₃", "stack": "amorphous Al₂O₃ on monolayer MoS₂", "series": ["the passivants of one O vacancy (at O134, a vacancy of O) in a stack of amorphous Al₂O₃ on monolayer MoS₂, by the passivant"], "model": "The clean cell has 210 atoms and is 12.7 × 11.0 Å in the plane. It repeats 6 Å of monolayer MoS₂ and 13 Å of amorphous Al₂O₃, with no vacuum. The periodic stack alternates unstrained monolayer MoS₂ with amorphous Al₂O₃, whose outermost O atoms are 11 Å apart, across van der Waals gaps. The oxide's faces have 2.9 hydroxyl groups per nm². The oxide was melted and quenched alone, between flat walls, on the learned potential NEP89, and then annealed on the learned potential PET-MAD, while a restraint kept the film from polarising along the normal. This one was chosen from 8 that r²SCAN+rVV10 relaxed, by their energies, gaps, built-in fields and odd coordinations. r²SCAN+rVV10 aged it by keeping whichever of 168 local disturbances lowered it, and relaxed its atoms and its period. It is one model of many possible local structures. The disorder of so small a cell leaves a built-in field of about 0.4 V/nm in the film, in HSE06, which shifts its levels with depth.", "method": "Plane-wave PAW DFT in our DFT code, with waves that fade out about a cutoff of 510 eV and end at 561, the one k-point (¼, ¼, ¼) and 0.01 eV of Gaussian smearing. The meta-GGA r²SCAN and the screened hybrid HSE06 each relaxed all the atoms, at a fixed lattice. In this stack r²SCAN has rVV10 and HSE06 has D3(BJ), and the others have no dispersion. In the model that corrects for periodic images, the sheet has its bulk crystal's permittivities over one layer's spacing, and a further 0.6 Å of vacuum, with smoothed edges, parts it from the insulator on each side. That width was fitted to the far atoms' potentials in 58 charged states of such stacks with glasses, and in five with h-BN. The learned potential PET-MAD, which knows no charge, relaxed 54 starts of the bare defect and 46 with the passivant, and proposed their forms. Rough neutral single points, and then the relaxed states' orbitals, suggested which charges could be stable with the Fermi level between about -0.6 and 3.7 eV on HSE06's scale below. No charge past ±4 was tried, nor past ±2 in a cell that differs from the clean one only by an O atom or an added H. r²SCAN relaxed the likeliest forms, and any that were built by rule, with the charge +2, +1 or 0 when bare and +1 or 0 with the passivant. In each charge that the bare defect or the passivated one held, it also relaxed any new form among the lowest two that another learned potential found from those forms and 32 or more distortions. For the bare and the passivated defect that search had two rounds, whose starts and forms are counted together, repeats included. The second had more and other distortions, and handed up to twice as many forms to r²SCAN. HSE06 relaxed the lowest of them, and further starts. Each charge's lowest state was then solved again with a free spin and a search for lower electronic states. A charge counts only if it stays at the defect, and its periodic images are removed by this study's own solution of Komsa and Pasquarello's model for layered dielectrics. The single points are only of the charges that HSE06 holds. So small a cell can't show a shallow level. A layer's band edges are calculated apart, in the same functional on a k-mesh, and lined up by the potential at its inner atoms. They are the bulk material's, and lack a thin layer's confinement, though a monolayer's are those of the lone sheet. A crystal's have r²SCAN's shift from spin–orbit coupling, which nothing else has, and a glass's lie in the tails of its bands. No energy has vibrations or temperature.", "known_errors": "Against 10 measured activation energies of H₂'s reaction with dangling bonds and of the H's loss, with zero-point terms, HSE06 was 0.35 eV off on average (16% of their size). That missed our marks, but beat predicting no change between like cases. The others' mean misses were: HISS 0.36 eV (17%), r²SCAN 0.39 eV (18%). At the Si and Ge of a channel, its barriers counted from H₂ in the gas were on average 0.33 eV too low (21%), and its energies to free an H atom 0.48 eV too high (18%). Some of the measured barriers count from H₂ dissolved in the oxide, which could move that first error by 0.1 eV (6%) either way. Those are all in Si, SiGe, SiC or SiO₂, and no other material's, passivant's or step's energy was checked. r²SCAN's anharmonic X–H stretches were on average 2.6% from 12 measured ones, some of them on free surfaces. That failed our check, as it did no better between like cases than predicting no change. Against 10 measured levels of dangling bonds at Si and SiC under SiO₂, HSE06 was 0.58 eV off on average (28% of the gap). That failed our check, as it did no better between like cases than predicting no change. On Si its +1/0 levels were on average 0.31 eV too low (28%), and its 0/−1 levels 0.13 eV too high (12%). On SiC those of a C adatom over a second-layer C, which may not be the measured centre, were 2.01 eV too high (62%). Against 46 measured levels of main-group defects in bulk crystals, placed in the middle of such stacks' channels, HSE06 gave a value for 43, and was 0.13 eV off on average (7% of the gap). That missed our marks, but beat predicting no change between like cases. Against 24 measured levels of transition metals placed likewise, HSE06 was 0.18 eV off on average (13% of the gap). That passed our check. Against 9 measured levels in insulators, which are less surely assigned, HSE06 gave a value for 7, and was 0.54 eV off on average (8% of the insulator's calculated gap), mostly too low. That missed our marks, but beat predicting no change between like cases. Against 36 measured valence offsets at insulators, HSE06 was 0.73 eV off on average (36% of their size), mostly too low. That missed our marks, but beat predicting no change between like cases. HSE06's isotropic hyperfine couplings were a median of 22% from 9 measured ones. That missed our marks, but beat predicting no change between like cases. This stack's HSE06 barrier for holes from MoS₂ into amorphous Al₂O₃, as a mean over its interfaces, is 2.48 eV (75%) under one laboratory's measurement, which was probably on sapphire. A 4×4 k-mesh moved r²SCAN's formation energies of seven defects by up to 0.03 eV (about 1%) in a stack on Si that is 12 Å wide, and a Si vacancy's by 0.18 eV (about 5%) in one of 11 Å. The search for forms had one round unless the method says two, and it can miss a lower one, above all in a glass. After one round, a harder search put some charge over 0.1 eV lower in r²SCAN in 18 of 70 random defects, by 0.55 eV on average (19% of those formation energies) and up to 1.3. After two, a third round did so in 8 of 50 others, by 0.47 eV on average (23% of those formation energies) and up to 1.0. A state with fewer than two unpaired electrons had our DFT code's light search for lower electronic states, and its standard one lowered none of 180 such states. In 139 defects, VASP's r²SCAN levels on the same structures differed by 0.02 eV on average (0.8% of the first layer's HSE06 gap). In 73 cases drawn at random, a wider search from another seed found a passivated form over 0.1 eV lower in r²SCAN for 21, by up to 3.44 eV (74% of its binding energy). In 69 cases, VASP's r²SCAN binding energy on the same structures differed by 0.03 eV on average (0.5%).", "notes": ["Bare: In HSE06's charge +2 the stack has rebonded well beyond the defect, and an atom over 5 Å away has moved by over 1 Å. Its energy and levels include that rearrangement.", "Bare: In HSE06's charge +2 the whole sheet has slid along the film, as only so small a cell allows. That is in its energy.", "Bare: No vacancy was annealed. An ionic glass can close up around an ionised one, so charge +2 may reach lower forms, which would raise its levels. In two bulk cells of amorphous IGZO, anneals gained 0.5 to 0.9 eV, though much of that may have been the glass's own ageing.", "Bare: The defect may have further levels in its own layer's wider gap, since a charge whose orbital lies in the bands of monolayer MoS₂ can't be kept on it here.", "Bare: At a level outside the gap of monolayer MoS₂, one of the two charges would in time give its carrier to those bands. It stays at the defect here, since this thin cell's gap is wider or its own atoms hold it.", "With the passivant: Other charges were tried only in r²SCAN, which gave none that HSE06 took up. This cell can't show a shallow level.", "With the passivant: The defect may have further levels in its own layer's wider gap, since a charge whose orbital lies in the bands of monolayer MoS₂ can't be kept on it here.", "Bare: In a separate study, in a cell of twice the area, charge +1 didn't stay at the defect or gave no result, so it may be bound only by the small cell.", "Bare: In HSE06's charge +2 the atoms that have moved or rebonded reach nearly or right across the cell, so that form may need its own periodic images. "], "conventions": "Edges, levels and orbitals count from each functional's own valence edge of monolayer MoS₂, where that layer comes nearest to the bare defect. A built-in field makes that edge vary with depth, which moves any energy that changes the charge. A binding energy is what it takes to remove the passivant, and a reaction energy is negative where passivation gives energy off. An energy at an edge or at mid-gap has the Fermi level there in monolayer MoS₂, and each defect in its lowest held charge. Atoms keep their numbers in the clean stack, added ones follow those, and z runs across the layers. Each near atom is at its periodic image nearest the defect, so a bond may cross the cell's edge. An IAO charge is an atom's charge in our DFT code's intrinsic atomic orbitals.", "band_edges_eV": {"HSE06": {"monolayer MoS₂": {"valence": 0.0, "conduction": 2.12}, "amorphous Al₂O₃": {"valence": -0.61, "conduction": 4.83}}, "HISS": {"monolayer MoS₂": {"valence": 0.0, "conduction": 2.14}, "amorphous Al₂O₃": {"valence": -1.13, "conduction": 5.38}}, "TASK": {"monolayer MoS₂": {"valence": 0.0, "conduction": 1.76}, "amorphous Al₂O₃": {"valence": -0.1, "conduction": 6.02}}, "r²SCAN": {"monolayer MoS₂": {"valence": 0.0, "conduction": 1.73}, "amorphous Al₂O₃": {"valence": -0.09, "conduction": 4.21}}}, "binding_energy_eV": {"against a free Cl atom": {"with both in charge +1": {"HSE06": 5.7, "HISS": 5.36, "r²SCAN": 5.57}, "at the valence edge": {"HSE06": 2.22, "HISS": 1.6, "r²SCAN": 2.41}, "at mid-gap": {"HSE06": 3.28, "HISS": 2.68, "r²SCAN": 3.27}, "at the conduction edge": {"HSE06": 4.34, "HISS": 3.75, "r²SCAN": 4.14}}}, "reaction_energy_at_mid-gap_eV": {"exchanging atoms with Cl₂ molecules": {"HSE06": -1.96, "HISS": -1.47, "r²SCAN": -1.96}, "from HCl, giving off 1/2 H₂": {"HSE06": -0.99, "HISS": -0.45, "r²SCAN": -1.0}}, "effect on the gap of monolayer MoS₂": {"bare, it has the charge +2 across the gap, as a fixed charge or an ionised donor; with the passivant, it has the charge +1 across the gap, as a fixed charge or an ionised donor": ["HSE06", "HISS", "r²SCAN"]}, "lowest_held_charges_as_the_Fermi_level_rises_through_that_gap": {"bare": {"HSE06": ["+2"], "HISS": ["+2"], "TASK": ["+2"], "r²SCAN": ["+2"]}, "passivated": {"HSE06": ["+1"], "HISS": ["+1"], "r²SCAN": ["+1"]}}, "charge_transition_levels_eV": {"bare": {"+2/+1, which are never the lowest together in HSE06": {"HSE06": 3.48, "HISS": 3.76, "TASK": 4.24, "r²SCAN": 3.16}, "+2/0": {"HSE06": 2.86, "HISS": 3.12, "TASK": 3.15, "r²SCAN": 2.55}, "+1/0, which are never the lowest together in HSE06": {"HSE06": 2.23, "HISS": 2.48, "TASK": 2.06, "r²SCAN": 1.94}}, "passivated": "No deep level was found."}, "agreement_of_the_functionals": {"spread_of_the_binding_energy_at_mid-gap": "0.60 eV, or 18% of HSE06's binding energy", "all_give_the_reaction_with_the_elements_one_sign": true, "all_give_one_effect_on_the_gap": true}, "bare_at_mid-gap_in_HSE06": [{"charge": "+2", "net_spin_moment_mu_B": 0, "atoms": [{"atom": "Al82", "bonds_angstrom": {"O136": 1.697, "O154": 1.739, "O137": 1.815, "O124": 1.823}, "bond_angles_degrees": [93.6, 97.8, 98.9, 111.6, 118.7, 125.4], "iao_charge": 1.35, "iao_charge_in_the_clean_stack": 1.33}, {"atom": "Al90", "bonds_angstrom": {"O152": 1.706, "O115": 1.745, "O146": 1.827, "O144": 1.96}, "bond_angles_degrees": [92.1, 99.8, 103.9, 112.3, 118.1, 126.2], "iao_charge": 1.38, "iao_charge_in_the_clean_stack": 1.35}, {"atom": "Al88", "bonds_angstrom": {"O140": 1.756, "O127": 1.781, "O167": 1.822, "O124": 1.823}, "bond_angles_degrees": [85.1, 96.6, 103.4, 104.5, 123.6, 147.0], "iao_charge": 1.39, "iao_charge_in_the_clean_stack": 1.33}, {"atom": "Al50", "bonds_angstrom": {"O172": 1.75, "O186": 1.755, "O196": 1.806, "O155": 1.819}, "bond_angles_degrees": [87.7, 100.3, 102.9, 105.6, 116.5, 133.3], "iao_charge": 1.35, "iao_charge_in_the_clean_stack": 1.32}, {"atom": "O120", "bonds_angstrom": {"Al73": 1.744, "Al83": 1.756, "Al80": 2.284}, "bond_angles_degrees": [106.8, 113.0, 125.3], "iao_charge": -0.88, "iao_charge_in_the_clean_stack": -0.86}, {"atom": "Al73", "bonds_angstrom": {"O139": 1.74, "O120": 1.744, "O111": 1.794, "O177": 1.798}, "bond_angles_degrees": [92.3, 99.3, 102.5, 107.8, 119.0, 132.8], "iao_charge": 1.32, "iao_charge_in_the_clean_stack": 1.29}, {"atom": "O144", "bonds_angstrom": {"Al70": 1.831, "Al83": 1.845, "Al90": 1.96}, "bond_angles_degrees": [104.6, 118.5, 136.7], "iao_charge": -0.88, "iao_charge_in_the_clean_stack": -0.91}, {"atom": "O190", "bonds_angstrom": {"Al103": 1.781, "Al97": 1.807, "Al80": 1.914}, "bond_angles_degrees": [93.1, 120.6, 143.6], "iao_charge": -0.9, "iao_charge_in_the_clean_stack": -0.88}], "distances_across_the_defect_angstrom": {"Al82–Al88": 3.23, "Al90–Al88": 4.6, "Al82–Al90": 4.98}, "new_bonds_angstrom": {"Al49–O129": 2.12, "Al58–O141": 2.05, "Al82–O137": 1.81, "Al90–O144": 1.96, "Al99–O135": 1.95}, "broken_bonds_angstrom": {"Al50–O120": 2.59, "Al73–O144": 3.42, "Al73–O190": 2.57, "Al108–O135": 2.5}, "largest_move_of_a_host_atom_angstrom": {"within 5 Å": 1.69, "beyond": 1.7}, "included_correction_for_periodic_images_eV": 0.39}], "passivated_in_HSE06": [{"charge": "+1", "net_spin_moment_mu_B": 0, "atoms": [{"atom": "Cl211", "bonds_angstrom": {"Al90": 2.241, "Al82": 2.493}, "bond_angles_degrees": [120.5], "iao_charge": -0.2}, {"atom": "Al108", "bonds_angstrom": {"O178": 1.729, "O183": 1.771, "O184": 1.808, "O137": 1.894, "O116": 1.905}, "iao_charge": 1.3, "iao_charge_in_the_clean_stack": 1.26}, {"atom": "O135", "bonds_angstrom": {"Al87": 1.801, "Al61": 1.804, "Al99": 1.972}, "bond_angles_degrees": [98.4, 104.5, 141.3], "iao_charge": -0.9, "iao_charge_in_the_clean_stack": -0.92}], "new_bonds_angstrom": {"Al58–O141": 2.14, "Al82–O137": 1.9, "Al82–Cl211": 2.49, "Al90–Cl211": 2.24, "Al99–O135": 1.97}, "broken_bonds_angstrom": {"Al108–O135": 2.49}, "largest_move_of_a_host_atom_angstrom": {"within 5 Å": 0.68, "beyond": 0.55}, "included_correction_for_periodic_images_eV": 0.11, "near_atoms_angstrom": {"Cl211": [0.0, 0.0, 0.0], "Al90": [-1.42, 1.36, 1.07], "Al82": [0.89, -2.04, 1.13], "Al88": [2.28, 0.75, 1.18], "O124": [2.42, -1.05, 0.88], "O152": [-0.85, 2.85, 0.52], "O136": [0.07, -3.05, 0.02], "O115": [-1.33, 0.81, 2.68], "O154": [0.15, -1.7, 2.68], "O146": [-3.07, 0.78, 0.54], "O140": [1.45, 0.88, 2.73], "S13": [1.59, 0.85, -2.73], "S43": [-1.59, 0.84, -2.73], "O127": [2.07, 2.47, 0.67], "S4": [-0.01, -1.88, -2.72], "H205": [-3.29, 0.92, -0.38], "Al60": [0.09, -0.1, 3.5], "O137": [1.78, -3.51, 1.93], "Al99": [0.32, -3.37, 3.53], "O178": [4.03, -2.56, 2.83], "O184": [1.83, -3.04, 4.56], "Al108": [2.97, -3.81, 3.38], "Al87": [-0.38, 4.85, 3.56], "O135": [0.99, -5.12, 4.13], "O183": [3.48, -5.23, 2.46], "Al61": [1.95, -4.75, 5.61], "O116": [3.8, -4.69, 4.85]}}], "charges_tried_and_not_held_with_the_passivant": {"r²SCAN": {"0": "an electron lay in the stack's own empty states, wholly or in part"}}, "run_times": ["r²SCAN relaxation in our DFT code, 19 runs (209 to 210 atoms): 71 to 868 s each on 16 vCPUs (AMD EPYC, AMD EPYC 9755, AMD EPYC 9R45, Intel Xeon, Intel Xeon 6975P-C).", "search of the defect's forms with the learned potential PET-MAD, 4 runs (209 to 210 atoms): 144 to 261 s each on 16 vCPUs (AMD EPYC, Intel Xeon).", "r²SCAN single point with a search for lower states in our DFT code, 4 runs (209 to 210 atoms): 210 to 346 s each on 16 vCPUs (AMD EPYC, Intel Xeon, Intel Xeon 6975P-C).", "r²SCAN rough single points on the proposed forms in our DFT code, 7 runs (209 to 210 atoms): 66 to 149 s each on 16 vCPUs (AMD EPYC, AMD EPYC 9755, Intel Xeon).", "relaxations with a learned potential, and not DFT, 8 runs (209 to 210 atoms): 7 to 16 s each on one shared H100.", "HSE06 relaxation in our DFT code, 4 runs (209 to 210 atoms): 489 to 911 s each on 16 vCPUs (AMD EPYC, Intel Xeon).", "HSE06 single point with a search for lower states in our DFT code (210 atoms): 40 s on one H200.", "HSE06 single point with a search for lower states in our DFT code, 3 runs (209 atoms): 1,231 to 3,158 s each on 16 vCPUs (AMD EPYC, Intel Xeon).", "HISS single point with a search for lower states in our DFT code, 3 runs (209 atoms): 1,714 to 2,744 s each on 16 vCPUs (AMD EPYC, Intel Xeon).", "HISS single point with a search for lower states in our DFT code (210 atoms): 93 s on one H200.", "TASK single point with a search for lower states in our DFT code, 4 runs (209 to 210 atoms): 248 to 455 s each on 16 vCPUs (AMD EPYC).", "r²SCAN relaxation in our DFT code, 8 runs (210 atoms): 14 to 19 s each on one H100.", "r²SCAN single point with a search for lower states in our DFT code (210 atoms): 18 s on one H100.", "HSE06 relaxation in our DFT code (210 atoms): 22 s on one H100.", "HSE06 single point with a search for lower states in our DFT code (210 atoms): 34 s on one H100.", "HISS single point with a search for lower states in our DFT code (210 atoms): 57 s on one H100."]}